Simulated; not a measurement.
{"formula": "Cr2TcAsO6", "space_group": "P1", "property": "band gap", "method": {"name": "HSE06, without phonons or spin–orbit coupling", "program": "dft", "known_error": "In our tests on 44 magnetic insulators of 3d metals, HSE06 missed the measured gap, mostly an edge of absorption, by 0.7 eV on average, and was usually too wide."}, "notes": ["The least direct gap is taken within one spin.", "HSE06's band edges were sought on its k-mesh, at points where the ground state's bands lie at or near their edges, and where its own levels pointed to a narrower gap. So a place that symmetry doesn't fix is usually taken from those bands, and is only rough.", "An atomic sphere holds only a third to three quarters of a 4d or 5d ion's spin.", "Coordinates of k are in the reciprocal axes of the conventional cell.", "The remaining notes are on the crystal's structure and ground state.", "r²SCAN+U can choose the wrong magnetic order, or give one to a crystal that really has none."], "caution": "Some of these results are doubtful; see the notes after them.", "values": {"band_gap_eV": 1.9, "gap_type": "indirect", "valence_top_at": "zone-boundary point k = (0.5, 0, 0)", "conduction_bottom_at": "zone-boundary point k = (0, 0, 0.5)", "least_direct_gap_eV": 2.03, "least_direct_gap_at": "near k = (−0.22, 0.1, 0.36)", "sizes_of_the_largest_moments_within_atomic_spheres_μB": {"Cr": 3.02, "Tc": 1.49, "O": 0.11}}, "structure": {"cell": {"a": 4.994, "b": 5.068, "c": 5.796, "alpha": 65.9, "beta": 88.61, "gamma": 60.92}, "sites": [["Cr", "1a", 0, 0, 0], ["Cr", "1a", 0.466, 0.0612, 0.4247], ["Tc", "1a", 0.6729, 0.6501, 0.026], ["As", "1a", 0.2175, 0.5631, 0.6261], ["O", "1a", 0.045, 0.5602, 0.2054], ["O", "1a", 0.2755, 0.815, 0.7603], ["O", "1a", 0.3882, 0.8662, 0.2134], ["O", "1a", 0.595, 0.1356, 0.7615], ["O", "1a", 0.7364, 0.1953, 0.2115], ["O", "1a", 0.9488, 0.4555, 0.7939]], "relaxed_in": "r²SCAN+U (U = 1 eV on Cr)", "starting_structure": "a calculated one from the Alexandria database"}, "ground_state": {"method": "r²SCAN+U", "program": "dft", "energy_above_hull_meV_per_atom": 270, "band_gap_eV": 0.7, "magnetic_order": "ferrimagnetic"}, "notes_on_the_results": {"notes": ["Both edges belong to the majority spin.", "HSE06 can hold up moments and open a false gap in a compound of a 4d or 5d metal that is really a metal, as many ruthenates and molybdates are."]}, "run_times": {"this_property": ["HSE06 single point with band energies (10 atoms, 72 k-points, bands at 8 k-points, spin-polarised): 97 s on 16 vCPUs (Intel Xeon)."]}}